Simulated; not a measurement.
{"formula": "C14H20O2", "space_group": "P-1", "property": "electric field gradients and quadrupole couplings", "method": {"name": "r²SCAN+rVV10", "program": "dft", "known_error": "In our tests on 74 crystals, 83 quadrupole couplings of various elements lay typically 10% from the measured ones, and within 25% four times in five, though small ones can be far off."}, "notes": ["The gradients are for atoms at rest. Vzz is the tensor's principal value of largest size. A coupling is the size of eQVzz/h, for the isotope's tabulated quadrupole moment Q (Stone, IAEA, INDC(NDS)-0833, 2021). A site's number counts its element's sites in the structure's order.", "Our tests had no ²H. Where water or a CH₃, NH₃ or NH₄ group turns, a measured coupling is an average, and can be far smaller.", "The remaining notes are on the crystal's structure and ground state.", "In a crystal of molecules, the gap in r²SCAN+rVV10 was typically 35 to 45% narrower than by G₀W₀ in our tests."], "caution": "Some of these results are doubtful; see the notes after them.", "structure": {"cell": {"a": 4.756, "b": 11.831, "c": 11.608, "alpha": 67.81, "beta": 78.7, "gamma": 87.55}, "sites": [["C", "2i", 0.0322, 0.285, 0.3736], ["C", "2i", 0.0225, 0.5037, 0.7535], ["C", "2i", 0.0864, 0.4086, 0.3452], ["C", "2i", 0.1278, 0.7498, 0.6959], ["C", "2i", 0.1796, 0.5395, 0.8234], ["C", "2i", 0.2069, 0.9419, 0.2906], ["C", "2i", 0.2188, 0.8543, 0.1217], ["C", "2i", 0.2353, 0.6629, 0.796], ["C", "2i", 0.2243, 0.7644, 0.9542], ["C", "2i", 0.2605, 0.4488, 0.4156], ["C", "2i", 0.3725, 0.9645, 0.3798], ["C", "2i", 0.3864, 0.8811, 0.2079], ["C", "2i", 0.3936, 0.7914, 0.04], ["C", "2i", 0.4031, 0.7009, 0.8729], ["H", "2i", 0.0176, 0.592, 0.2263], ["H", "2i", 0.1172, 0.2169, 0.45], ["H", "2i", 0.0139, 0.8845, 0.3444], ["H", "2i", 0.0277, 0.7973, 0.1799], ["H", "2i", 0.1316, 1.0287, 0.2295], ["H", "2i", 0.0329, 0.7077, 1.0115], ["H", "2i", 0.1389, 0.9399, 0.0603], ["H", "2i", 0.1459, 0.8499, 0.8923], ["H", "2i", 0.1698, 0.8461, 0.6721], ["H", "2i", 0.2638, 0.471, 0.9001], ["H", "2i", 0.2453, 1.0101, 0.4378], ["H", "2i", 0.4151, 0.1517, 0.0181], ["H", "2i", 0.4182, 0.2373, 0.1902], ["H", "2i", 0.4915, 0.3957, 0.5429], ["H", "2i", 0.5012, 0.3797, 0.0659], ["H", "2i", 0.4434, 0.8786, 0.4436], ["H", "2i", 0.4242, 0.0603, 0.8495], ["H", "2i", 0.5279, 0.2942, 0.8979], ["H", "2i", 0.5638, 0.0222, 0.3257], ["H", "2i", 0.5327, 0.2044, 0.7314], ["O", "2i", 0.3049, 0.5582, 0.3919], ["O", "2i", 0.3646, 0.3603, 0.5031]], "relaxed_in": "r²SCAN+rVV10", "starting_structure": "a measured one from the Crystallography Open Database"}, "values": {"sites": {"C1": {"Vzz_1e21_V_per_m2": 3.33, "asymmetry": 0.11}, "C2": {"Vzz_1e21_V_per_m2": 3.42, "asymmetry": 0.09}, "C3": {"Vzz_1e21_V_per_m2": 1.97, "asymmetry": 0.77}, "C4": {"Vzz_1e21_V_per_m2": 2.63, "asymmetry": 0.16}, "C5": {"Vzz_1e21_V_per_m2": 2.66, "asymmetry": 0.22}, "C6": {"Vzz_1e21_V_per_m2": -0.36, "asymmetry": 0.65}, "C7": {"Vzz_1e21_V_per_m2": -0.29, "asymmetry": 0.59}, "C8": {"Vzz_1e21_V_per_m2": 3.51, "asymmetry": 0.17}, "C9": {"Vzz_1e21_V_per_m2": 0.54, "asymmetry": 0.73}, "C10": {"Vzz_1e21_V_per_m2": 3.75, "asymmetry": 0.81}, "C11": {"Vzz_1e21_V_per_m2": -0.34, "asymmetry": 0.93}, "C12": {"Vzz_1e21_V_per_m2": -0.43, "asymmetry": 0.01}, "C13": {"Vzz_1e21_V_per_m2": -0.34, "asymmetry": 0.78}, "C14": {"Vzz_1e21_V_per_m2": -0.66, "asymmetry": 0.69}, "H1": {"Vzz_1e21_V_per_m2": 2.87, "asymmetry": 0.04, "isotope": "2H", "quadrupole_coupling_size_MHz": 0.199, "highest_NQR_line_MHz": 0.151}, "H2": {"Vzz_1e21_V_per_m2": 2.9, "asymmetry": 0.05, "isotope": "2H", "quadrupole_coupling_size_MHz": 0.2, "highest_NQR_line_MHz": 0.152}, "H3": {"Vzz_1e21_V_per_m2": 2.72, "asymmetry": 0.03, "isotope": "2H", "quadrupole_coupling_size_MHz": 0.188, "highest_NQR_line_MHz": 0.142}, "H4": {"Vzz_1e21_V_per_m2": 2.7, "asymmetry": 0.03, "isotope": "2H", "quadrupole_coupling_size_MHz": 0.187, "highest_NQR_line_MHz": 0.142}, "H5": {"Vzz_1e21_V_per_m2": 2.74, "asymmetry": 0.02, "isotope": "2H", "quadrupole_coupling_size_MHz": 0.189, "highest_NQR_line_MHz": 0.143}, "H6": {"Vzz_1e21_V_per_m2": 2.75, "asymmetry": 0.03, "isotope": "2H", "quadrupole_coupling_size_MHz": 0.19, "highest_NQR_line_MHz": 0.144}, "H7": {"Vzz_1e21_V_per_m2": 2.72, "asymmetry": 0.02, "isotope": "2H", "quadrupole_coupling_size_MHz": 0.188, "highest_NQR_line_MHz": 0.142}, "H8": {"Vzz_1e21_V_per_m2": 2.73, "asymmetry": 0.03, "isotope": "2H", "quadrupole_coupling_size_MHz": 0.188, "highest_NQR_line_MHz": 0.143}, "H9": {"Vzz_1e21_V_per_m2": 2.9, "asymmetry": 0.07, "isotope": "2H", "quadrupole_coupling_size_MHz": 0.2, "highest_NQR_line_MHz": 0.154}, "H10": {"Vzz_1e21_V_per_m2": 2.89, "asymmetry": 0.08, "isotope": "2H", "quadrupole_coupling_size_MHz": 0.199, "highest_NQR_line_MHz": 0.153}, "H11": {"Vzz_1e21_V_per_m2": 2.82, "asymmetry": 0.02, "isotope": "2H", "quadrupole_coupling_size_MHz": 0.195, "highest_NQR_line_MHz": 0.147}, "H12": {"Vzz_1e21_V_per_m2": 2.71, "asymmetry": 0.02, "isotope": "2H", "quadrupole_coupling_size_MHz": 0.188, "highest_NQR_line_MHz": 0.142}, "H13": {"Vzz_1e21_V_per_m2": 2.72, "asymmetry": 0.02, "isotope": "2H", "quadrupole_coupling_size_MHz": 0.188, "highest_NQR_line_MHz": 0.142}, "H14": {"Vzz_1e21_V_per_m2": 2.2, "asymmetry": 0.18, "isotope": "2H", "quadrupole_coupling_size_MHz": 0.152, "highest_NQR_line_MHz": 0.12}, "H15": {"Vzz_1e21_V_per_m2": 2.75, "asymmetry": 0.04, "isotope": "2H", "quadrupole_coupling_size_MHz": 0.19, "highest_NQR_line_MHz": 0.144}, "H16": {"Vzz_1e21_V_per_m2": 2.76, "asymmetry": 0.02, "isotope": "2H", "quadrupole_coupling_size_MHz": 0.191, "highest_NQR_line_MHz": 0.144}, "H17": {"Vzz_1e21_V_per_m2": 2.71, "asymmetry": 0.03, "isotope": "2H", "quadrupole_coupling_size_MHz": 0.188, "highest_NQR_line_MHz": 0.142}, "H18": {"Vzz_1e21_V_per_m2": 2.69, "asymmetry": 0.02, "isotope": "2H", "quadrupole_coupling_size_MHz": 0.186, "highest_NQR_line_MHz": 0.14}, "H19": {"Vzz_1e21_V_per_m2": 2.85, "asymmetry": 0.03, "isotope": "2H", "quadrupole_coupling_size_MHz": 0.197, "highest_NQR_line_MHz": 0.149}, "H20": {"Vzz_1e21_V_per_m2": 2.72, "asymmetry": 0.03, "isotope": "2H", "quadrupole_coupling_size_MHz": 0.188, "highest_NQR_line_MHz": 0.142}, "O1": {"Vzz_1e21_V_per_m2": -12.8, "asymmetry": 0.43, "Vzz_axis": "at 87° to its shortest bond (to C)", "isotope": "17O", "quadrupole_coupling_size_MHz": 7.94, "highest_NQR_line_MHz": 2.3}, "O2": {"Vzz_1e21_V_per_m2": 12.4, "asymmetry": 0.16, "Vzz_axis": "at 46° to the line to its nearest atom, an H", "isotope": "17O", "quadrupole_coupling_size_MHz": 7.66, "highest_NQR_line_MHz": 2.29}}}, "ground_state": {"method": "r²SCAN+rVV10", "program": "dft", "energy_above_hull_meV_per_atom": 87, "magnetic_order": "none"}, "notes_on_the_results": {"notes": ["By Löwdin's projections, O1's p orbital along the axis of Vzz holds 1.80 electrons, and the two across it 1.50 each on average; O2's p orbital along the axis of Vzz holds 1.37 electrons, and the two across it 1.73 each on average. These counts move charge from anions to cations, so they compare only between sites with like neighbours, and to about 0.03 electron. In our tests such counts followed large changes of a gradient, but not always those of about 10%.", "Where the asymmetry is near 1, Vzz's sign and axis say little.", "The remaining notes are on the crystal's structure and ground state.", "Its volume ends 10% smaller than in the measured structure from which it began. The calculation leaves out thermal and zero-point expansion."]}, "run_times": {"this_property": ["r²SCAN+rVV10 single point with electric field gradients (72 atoms, 72 k-points): 27 s on 16 vCPUs (AMD EPYC).", "r²SCAN+rVV10 single point (72 atoms, 72 k-points): 33 s on 16 vCPUs (AMD EPYC).", "Together these used 16 vCPU-minutes."]}}